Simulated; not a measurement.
{"formula": "Ga3AlSe4", "space_group": "P6_3mc", "property": "phonon spectrum", "method": {"name": "harmonic phonons by finite displacements in r²SCAN+rVV10", "program": "The DFT code for the forces and phonopy 4.13 for the interpolation, with our own scripts for the force constants and sums", "known_error": "In our tests of r²SCAN on insulators without moments, the highest optical frequency at Γ, without any longitudinal shift, was typically 1.3% from the measured one (91 crystals) and the entropy at 298 K 1.2% (62), with nine in ten within about 6 and 4%, but one soft polar mode was 30% too low."}, "notes": ["The force constants are from frozen waves at 4 distinct wavevectors, on a superlattice that is at least 7 Å across.", "The LO–TO splitting is from Born charges and ε∞ found by perturbation theory with r²SCAN.", "The sums over the modes are given whether or not the crystal survives to each temperature, and leave out anharmonicity and thermal expansion.", "An instability between the calculated wavevectors could be missed, as could a weak one to a uniform strain.", "The Debye temperature is that of a Debye spectrum with the same mean frequency, and can lie far from the usual one, which rests on the sound waves.", "The dispersion's lines are in the reciprocal axes of the conventional cell, and run from Γ up to the wave that doubles the primitive cell. A point with * is interpolated, which is least sure for the lowest branches, and can make a real mode imaginary. At ζ = 0 the longitudinal modes have their shift for that direction. On a superlattice under 10 Å across, a low mode with * can be off by half or more, as one was in our test of HfVGe.", "The remaining notes are on the crystal's structure and ground state.", "The gap in r²SCAN+rVV10 is typically 20 to 30% too narrow, by our tests."], "caution": "Some of these results are doubtful; see the notes after them.", "structure": {"cell": {"a": 3.752, "c": 32.324}, "sites": [["Ga", "2a", 0, 0, 0], ["Ga", "2a", 0, 0, 0.0752], ["Ga", "2b", "1/3", "2/3", 0.2487], ["Al", "2b", "1/3", "2/3", 0.3257], ["Se", "2a", 0, 0, 0.2125], ["Se", "2a", 0, 0, 0.3607], ["Se", "2b", "1/3", "2/3", 0.464], ["Se", "2b", "1/3", "2/3", 0.6109]], "relaxed_in": "r²SCAN+rVV10", "starting_structure": "a calculated one, made by putting other elements into a structure from the Materials Project or the Crystallography Open Database and relaxing it with the learned potential PET-OMat"}, "values": {"has_imaginary_modes": null, "highest_frequency_cm-1": 418, "optical_frequencies_at_gamma_cm-1": [13, 13, 14, 14, 19, 19, 24, 26, 37, 58, 58, 58, 58, 62, 62, 62, 62, 129, 132, 132, 135, 208, 208, 208, 208, 209, 209, 209, 209, 214, 214, 214, 214, 243, 247, 259, 262, 303, 303, 303, 303, 310, 310, 416, 418], "frequencies_at_zone_boundary_cm-1": {"A": [7, 7, 7, 7, 14, 14, 17, 17, 17, 17, 34, 34, 58, 58, 58, 58, 62, 62, 62, 62, 130, 130, 134, 134, 208, 208, 208, 208, 209, 209, 209, 209, 214, 214, 214, 214, 247, 247, 262, 262, 303, 303, 303, 303, 310, 310, 418, 418], "M": [66, 66, 72, 72, 72, 74, 74, 75, 76, 77, 87, 87, 93, 93, 105, 105, 127, 127, 130, 131, 167, 167, 174, 174, 204, 204, 205, 205, 211, 211, 217, 217, 225, 225, 235, 235, 238, 238, 240, 240, 292, 292, 301, 301, 354, 354, 391, 391], "L": [66, 66, 72, 72, 73, 73, 75, 75, 76, 76, 87, 87, 93, 93, 105, 105, 127, 127, 130, 130, 167, 167, 174, 174, 204, 204, 205, 205, 211, 211, 217, 217, 225, 225, 235, 235, 238, 238, 240, 240, 292, 292, 301, 301, 354, 354, 391, 391]}, "dispersion_cm-1": {"(ζ, 0, 0)": {"ζ = 0": [0, 0, 0, 13, 13, 14, 14, 19, 19, 24, 26, 37, 58, 58, 58, 58, 62, 62, 62, 62, 129, 132, 132, 135, 208, 208, 208, 208, 209, 209, 209, 211, 214, 214, 214, 236, 243, 247, 259, 261, 303, 303, 303, 310, 310, 320, 416, 418], "ζ = 1/4*": [43, 46, 47, 48, 50, 52, 53, 53, 77, 77, 80, 82, 84, 85, 85, 86, 114, 115, 121, 122, 137, 137, 143, 143, 206, 206, 207, 207, 212, 212, 220, 220, 228, 229, 234, 234, 239, 240, 244, 244, 297, 297, 304, 304, 343, 343, 399, 399], "ζ = 1/2": [66, 66, 72, 72, 72, 74, 74, 75, 76, 77, 87, 87, 93, 93, 105, 105, 127, 127, 130, 131, 167, 167, 174, 174, 204, 204, 205, 205, 211, 211, 217, 217, 225, 225, 235, 235, 238, 238, 240, 240, 292, 292, 301, 301, 354, 354, 391, 391]}, "(ζ, ζ, 0)": {"ζ = 0": [0, 0, 0, 13, 13, 14, 14, 19, 19, 24, 26, 37, 58, 58, 58, 58, 62, 62, 62, 62, 129, 132, 132, 135, 208, 208, 208, 208, 209, 209, 209, 211, 214, 214, 214, 236, 243, 247, 259, 261, 303, 303, 303, 310, 310, 320, 416, 418], "ζ = 1/3*": [39, 39, 41, 41, 66, 66, 78, 78, 107, 107, 110, 110, 115, 115, 120, 120, 144, 144, 152, 152, 156, 156, 158, 158, 213, 213, 219, 219, 220, 220, 220, 220, 222, 222, 225, 225, 227, 227, 227, 227, 297, 297, 326, 326, 331, 331, 382, 382], "ζ = 1/2": [66, 66, 72, 72, 72, 74, 74, 75, 76, 77, 87, 87, 93, 93, 105, 105, 127, 127, 130, 131, 167, 167, 174, 174, 204, 204, 205, 205, 211, 211, 217, 217, 225, 225, 235, 235, 238, 238, 240, 240, 292, 292, 301, 301, 354, 354, 391, 391]}, "(0, 0, ζ)": {"ζ = 0": [0, 0, 0, 13, 13, 14, 14, 19, 19, 24, 26, 37, 58, 58, 58, 58, 62, 62, 62, 62, 129, 132, 132, 135, 208, 208, 208, 208, 209, 209, 209, 209, 214, 214, 214, 214, 247, 247, 261, 261, 303, 303, 303, 303, 310, 310, 418, 418], "ζ = 1/4*": [4, 4, 7, 10, 10, 16, 16, 19, 19, 20, 30, 36, 58, 58, 58, 58, 62, 62, 62, 62, 129, 131, 133, 135, 208, 208, 208, 208, 209, 209, 209, 209, 214, 214, 214, 214, 247, 247, 261, 261, 303, 303, 303, 303, 310, 310, 418, 418], "ζ = 1/2": [7, 7, 7, 7, 14, 14, 17, 17, 17, 17, 34, 34, 58, 58, 58, 58, 62, 62, 62, 62, 130, 130, 134, 134, 208, 208, 208, 208, 209, 209, 209, 209, 214, 214, 214, 214, 247, 247, 262, 262, 303, 303, 303, 303, 310, 310, 418, 418]}}, "density_of_states": {"bin_width_cm-1": 25, "percent_of_modes": [1, 4, 13, 11, 7, 8, 5, 0, 19, 14, 0, 3, 5, 3, 1, 3, 1]}, "mean_frequency_cm-1": 177, "mean_frequency_by_element_cm-1": {"Ga": 172, "Al": 299, "Se": 151}, "debye_temperature_of_the_mean_frequency_K": 340, "widest_gap_cm-1": 30, "branch_groups": [{"branches": 24, "range_cm-1": [0, 175], "kinetic_energy_percent": {"Se": 63, "Ga": 33}}, {"branches": 16, "range_cm-1": [204, 262], "kinetic_energy_percent": {"Ga": 51, "Se": 49}}, {"branches": 6, "range_cm-1": [292, 354], "kinetic_energy_percent": {"Al": 54, "Ga": 29, "Se": 17}}, {"branches": 2, "range_cm-1": [382, 418], "kinetic_energy_percent": {"Al": 78, "Ga": 14}}], "zero_point_energy_meV_per_atom": 33.0, "vibrational_free_energy_meV_per_atom": {"50 K": 32, "100 K": 28, "200 K": 8, "298 K": -23, "600 K": -159, "1000 K": -398}, "vibrational_entropy_J_per_K_mol_atoms": {"50 K": 4.6, "100 K": 12.5, "200 K": 25.3, "298 K": 34.2, "600 K": 50.9, "1000 K": 63.5}, "isochoric_heat_capacity_J_per_K_mol_atoms": {"50 K": 7.7, "100 K": 15.2, "200 K": 21.3, "298 K": 23.1, "600 K": 24.5, "1000 K": 24.8}, "isochoric_specific_heat_at_298_K_J_per_g_K": 0.335, "mean_on_site_force_constant_N_per_m": {"Ga": 153, "Al": 159, "Se": 133}, "rms_displacement_along_one_axis_at_298_K_Å": null, "rms_displacement_along_one_axis_at_0_K_Å": null, "rms_displacement_by_axis_at_298_K_Å": null}, "ground_state": {"method": "r²SCAN+rVV10", "program": "dft", "energy_above_hull_meV_per_atom": 17, "magnetic_order": "none"}, "notes_on_the_results": {"notes": ["The mode of 7 cm⁻¹ at A is within the calculation's noise of zero, and so might be imaginary.", "The optical frequencies at Γ are without the shift of the longitudinal modes, which takes none above the highest.", "The zone's boundary is listed only where a wave doubles the cell. The softest mode there has 57% of its kinetic energy on Se and 38% on Ga, and moves the atoms mostly perpendicular to c.", "A mode at Γ or on the zone's boundary is too soft, beside the calculation's noise, to be sure of its frequency or that it's real, so the displacements are unsettled and may be far off, and the sums at 50 to 200 K are less sure than the rest."]}, "run_times": {"this_property": ["r²SCAN+rVV10 single point (16 atoms, 128 k-points): 40 s on 4 vCPUs (AMD EPYC).", "r²SCAN+rVV10 single point, 56 runs: from 23 s (16 atoms, 128 k-points) to 78 s (32 atoms, 64 k-points) on 16 vCPUs, summing to 45 min.", "r²SCAN DFPT permittivity and Born charges with their ground state (16 atoms, 49 k-points, 200-point k-mesh for the density and further k-points of its own for the field's response): 48 s on 16 vCPUs (AMD EPYC).", "phonopy, phonon spectrum and thermal properties from given force constants (16 atoms): 3 s on 4 vCPUs (AMD EPYC).", "phonopy, phonon density of states from given force constants (16 atoms): 2 s on 4 vCPUs (AMD EPYC).", "phonopy, phonon dispersion from given force constants (16 atoms): 2 s on 4 vCPUs (AMD EPYC).", "Together these used 12 vCPU-hours."]}}